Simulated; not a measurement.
{"formula": "Si", "crystal": "Si", "space_group": "Fd-3m", "property": "how much a point defect lowers the lattice thermal conductivity", "of": {"defect": "As between the atoms", "charge": 0, "unpaired_electrons": 1, "masses_amu": {"As": 74.9}, "1e20_per_cm3_as_percent_of_the_atoms": 0.2}, "method": {"programs": "VASP 6.6.1, with our own scripts for the relaxations and force constants", "steps": ["The defect's spin and starting structure were taken from a separate search of ours in VASP, among several structures.", "The aim was to relax it in r²SCAN in supercells of 64 and 216 sites, and in HSE06 and PBEsol in 64, and to take its force constants from moving the nearby atoms by ±0.02 Å, for its scattering of phonons. The runs have a cutoff of 420 eV and one k-point, away from Γ, but for r²SCAN's relaxation in the small supercell, which has 4 symmetric ones."], "sites_in_the_supercells": {"small": 64, "large": 216}}, "no_result": "Its force constants in r²SCAN, in the small supercell, leave one distortion unstable, but relaxing along that gained under 1 meV. So either its well is too flat for these force constants to resolve, or the single k-point has softened it, and no harmonic scattering rates can be given.", "structure": {"host": {"cell_in_Å": {"r²SCAN": {"a": 5.44}, "HSE06": {"a": 5.432}, "PBEsol": {"a": 5.436}}, "sites_in_r²SCAN": [["Si", "8a", 0.125, 0.125, 0.125]], "origin_choice": 2, "starting_structure": "a measured one from the Crystallography Open Database"}}, "run_times": ["r²SCAN relaxation in VASP, 2 runs (65 atoms): 601 to 1,128 s each on 32 vCPUs (AMD EPYC).", "r²SCAN relaxation in VASP, 2 runs (65 atoms): 63 to 83 s each on 16 vCPUs (AMD EPYC).", "r²SCAN force constants in VASP, 3 runs (65 atoms): 1,247 to 1,577 s each on 16 vCPUs (AMD EPYC).", "the change in the force constants, and the supercell's stability, 2 runs: 2 s each on 4 vCPUs (AMD EPYC)."]}